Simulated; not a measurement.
{"formula": "ZrCo", "space_group": "Pm-3m", "property": "orbital make-up of the electronic states", "method": {"name": "r²SCAN, with Löwdin's projections of the states", "program": "our DFT code", "known_error": "In our tests on 61 crystals, our DFT code and VASP agreed within 0.05 eV on a centre and 1 point on a share nine times in ten, but another choice of orbitals often changes a share by 10 to 60% of itself, and typically moves a centre by 0.1 eV, or by 0.3 for an early metal's d and 0.7 for a metal's p."}, "notes": ["Our DFT code projects the states on free atoms' orbitals, made orthogonal by Löwdin's method, and our own script averages over energy, so counts and shares are approximate.", "A shell's centre is the mean energy of the middle 80% of its filled states, over all its element's atoms, and its marks are the means around their 10% and 90% points. Its count includes its share of the bonds, so a formally empty shell has one too.", "Energies are from the Fermi level, and states are counted down to −12 eV, or −17 for Zr 4d. A shell may have gaps between its marks, so its centre is a mean and needn't be a level. Weight in a distant band can pull a mark far out, and the centre too.", "Densities of states are of both spins, and are converged to about 5%, except beside narrow peaks and in dips. Those at the Fermi level are averaged over about 0.1 eV, so beside a steep edge they take in its tail.", "The rest of the states lies in shells that aren't named, such as most elements' outer s, or in no orbital, as between the atoms. Most metals' empty p shells aren't projected on, so their neighbours' counts and shares take in part of that weight.", "The remaining notes are on the crystal's structure and ground state.", "r²SCAN can give a metal moments that are too large, or that the real one lacks, and can choose the wrong order."], "structure": {"cell": {"a": 3.209}, "sites": [["Zr", "1a", 0, 0, 0], ["Co", "1b", 0.5, 0.5, 0.5]], "relaxed_in": "r²SCAN", "starting_structure": "a measured one from the Crystallography Open Database"}, "values": {"filled_shells": {"Zr 4d": {"electrons_per_atom": 3.2, "centre_eV": -2.4, "lower_mark_eV": -4.2, "upper_mark_eV": -0.6}, "Co 3d": {"electrons_per_atom": 7.7, "centre_eV": -2.45, "lower_mark_eV": -3.8, "upper_mark_eV": -1.3}}, "states_at_the_fermi_level_per_eV_per_atom": 0.52, "mean_states_per_eV_per_atom_in_ranges_from_the_fermi_level": {"−1.5 to 0 eV": 0.84, "−0.3 to 0 eV": 0.52, "0 to 0.3 eV": 0.6, "0 to 1.5 eV": 1.0}, "shares_at_the_fermi_level_percent": {"Zr 4d": 63, "Co 3d": 18, "the rest": 19}, "states_at_the_fermi_level_per_eV_per_atom_of_its_element": {"Zr 4d": 0.65, "Co 3d": 0.19}}, "ground_state": {"method": "r²SCAN", "program": "our DFT code", "energy_above_hull_meV_per_atom": 0, "magnetic_order": "ferromagnetic"}, "notes_on_the_results": {"notes": ["Within 1.5 eV of the Fermi level the density of states, per eV and atom and averaged over about 0.1 eV, is highest (2.23) at +1.30 eV. Within 1.5 eV of the Fermi level it is lowest (0.44) at +0.85 eV."]}, "run_times": {"this_property": ["Our DFT code, r²SCAN single point with density of states (2 atoms, 11×11×11 k-mesh, 20×20×20 k-mesh for the density of states, spin-polarised): 5 s on 4 vCPUs (AMD EPYC)."]}}